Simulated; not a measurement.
{"series": "cyclo[CCCHCHCH]* → CHCHCHCC*, on the clean faces of conductors", "what_changes": "the face", "about": "These values are gathered from the members' own records, and the series may have further members that aren't given here. A pair of members is compared in the methods that have both. The methods disagree on it if two put it in opposite orders, each by more than any stated margin, and it's otherwise too close to tell if one is within that margin. Signs are counted likewise. A percentage is null where the mean size is within the margin. Agreement between methods doesn't show that they're right.", "quantities": [{"quantity": "the reaction's energy, in eV", "methods_and_checks": ["Plane-wave PAW DFT. rev-vdW-DF2 made the structures and vibrations, from starts that learned potentials proposed, and r²SCAN+rVV10, optB88-vdW and RPBE are single points on those structures. optB88-vdW is close kin to rev-vdW-DF2, so their agreement shows little, and RPBE has no dispersion, so it binds large fragments too weakly. A star marks what is adsorbed. Each fragment is alone in its cell on a clean face, where a film that grows is crowded and rough. Energies are electronic, with no zero-point energy unless they say so. Against 9 binding energies of H, O and small molecules on Ru, Rh and Ir, derived from measurements, the mean absolute error was 0.33 eV (29% of the mean size) in rev-vdW-DF2, 0.49 (43%) in r²SCAN+rVV10, 0.33 (29%) in optB88-vdW and 0.29 (25%) in RPBE. In rev-vdW-DF2, all of them were too strong. RPBE's error is mostly that of NH₃ and two alkanes, which it binds too weakly or not at all. In rev-vdW-DF2, 7 differences between them of over 0.2 eV (0.61 on average) were 25% off, and 100% had the right sign. So rev-vdW-DF2 missed our pass mark (0.2 eV and 25%, with differences under 50% off and 85% right in sign). Trends between faces are barely tested. No measured case had a halogen, a precursor or a large ligand, or was on Mo or a compound."], "members": [{"member": "Al₃Ta(110)", "rev-vdW-DF2": 0.2, "r²SCAN+rVV10": 0.2, "optB88-vdW": 0.07, "RPBE": 0.19}, {"member": "CoSi₂(111)", "rev-vdW-DF2": 0.66, "r²SCAN+rVV10": 0.57, "optB88-vdW": 0.65, "RPBE": 0.66}, {"member": "HfN(100)", "rev-vdW-DF2": 0.53, "r²SCAN+rVV10": 0.53, "optB88-vdW": 0.4, "RPBE": 0.43}, {"member": "Mo(111)", "rev-vdW-DF2": -0.28, "r²SCAN+rVV10": -0.32, "optB88-vdW": -0.26, "RPBE": -0.19}, {"member": "NbSi₂(10-12)", "note": "cyclo[CCCHCHCH]* moves an atom of the slab by 1.22 Å, so it doesn't simply lie on the face as that was cut.", "rev-vdW-DF2": -0.07, "r²SCAN+rVV10": 0.08, "optB88-vdW": -0.06, "RPBE": 0.18}, {"member": "NiSi(111)", "rev-vdW-DF2": 0.7, "r²SCAN+rVV10": 0.67, "optB88-vdW": 0.69, "RPBE": 0.99}, {"member": "Ni₂Al₃(10-11)", "rev-vdW-DF2": 0.57, "r²SCAN+rVV10": 0.56, "optB88-vdW": 0.51, "RPBE": 0.62}, {"member": "PtSi(011)", "note": "CHCHCHCC* moves an atom of the slab by 0.87 Å, so it doesn't simply lie on the face as that was cut.", "rev-vdW-DF2": 0.79, "r²SCAN+rVV10": 0.8, "optB88-vdW": 0.79, "RPBE": 0.99}, {"member": "RuAl(100)", "rev-vdW-DF2": 1.35, "r²SCAN+rVV10": 1.55, "optB88-vdW": 1.26, "RPBE": 1.35}, {"member": "β-Mo₂N(001)", "rev-vdW-DF2": 0.0, "r²SCAN+rVV10": -0.08, "optB88-vdW": 0.01, "RPBE": 0.1}, {"member": "δ-Ni₂Si(100)", "rev-vdW-DF2": 0.79, "r²SCAN+rVV10": 0.66, "optB88-vdW": 0.82, "RPBE": 0.89}, {"member": "η₂-CuAl(001)", "note": "CHCHCHCC* moves an atom of the slab by 1.3 Å, so it doesn't simply lie on the face as that was cut.", "rev-vdW-DF2": 1.26, "r²SCAN+rVV10": 1.42, "optB88-vdW": 1.12, "RPBE": 1.43}, {"member": "θ-CuAl₂(001)", "note": "cyclo[CCCHCHCH]* moves an atom of the slab by 0.79 Å, so it doesn't simply lie on the face as that was cut.", "rev-vdW-DF2": 0.75, "r²SCAN+rVV10": 0.65, "optB88-vdW": 0.74, "RPBE": 0.97}], "agreement": {"margin": 0.05, "all methods but RPBE": {"on_each_member's_sign": {"agree": 11, "disagree": 1, "too_close_to_tell": 1}, "on_each_pair's_order": {"agree": 68, "disagree": 1, "too_close_to_tell": 9}}, "all methods": {"on_each_member's_sign": {"agree": 11, "disagree": 2}, "on_each_pair's_order": {"agree": 65, "disagree": 4, "too_close_to_tell": 9}}, "r²SCAN+rVV10 against rev-vdW-DF2": {"on_each_member's_sign": {"agree": 11, "disagree": 1, "too_close_to_tell": 1}, "on_each_pair's_order": {"agree": 68, "disagree": 1, "too_close_to_tell": 9}, "mean_difference": 0.00308, "mean_absolute_difference_as_percent_of_the_mean_size": 12.6, "mean_absolute_difference_in_changes_between_members_as_percent_of_their_mean_size": 21.1}, "optB88-vdW against rev-vdW-DF2": {"on_each_member's_sign": {"agree": 12, "disagree": 0, "too_close_to_tell": 1}, "on_each_pair's_order": {"agree": 72, "disagree": 0, "too_close_to_tell": 6}, "mean_difference": -0.0392, "mean_absolute_difference_as_percent_of_the_mean_size": 8.2, "mean_absolute_difference_in_changes_between_members_as_percent_of_their_mean_size": 12.5}, "RPBE against rev-vdW-DF2": {"on_each_member's_sign": {"agree": 11, "disagree": 1, "too_close_to_tell": 1}, "on_each_pair's_order": {"agree": 66, "disagree": 3, "too_close_to_tell": 9}, "mean_difference": 0.105, "mean_absolute_difference_as_percent_of_the_mean_size": 19.9, "mean_absolute_difference_in_changes_between_members_as_percent_of_their_mean_size": 24.5}}}, {"quantity": "the barrier, as the rise from the reactants to the highest of them, the top and the products, in eV", "methods_and_checks": ["Plane-wave PAW DFT. rev-vdW-DF2 made the structures and vibrations, from starts that learned potentials proposed, and r²SCAN+rVV10, optB88-vdW and RPBE are single points on those structures. optB88-vdW is close kin to rev-vdW-DF2, so their agreement shows little, and RPBE has no dispersion, so it binds large fragments too weakly. A star marks what is adsorbed. Each fragment is alone in its cell on a clean face, where a film that grows is crowded and rough. Energies are electronic, with no zero-point energy unless they say so. Against 15 barriers of small molecules on Ru, Rh, Ir and NiAl, derived from measurements (three are those of functionals that match molecular beams, one of them RPBE), the mean absolute error was 0.41 eV (46% of the mean size) in rev-vdW-DF2, 0.50 (55%) in r²SCAN+rVV10, 0.35 (39%) in optB88-vdW and 0.16 (18%) in RPBE. On average rev-vdW-DF2 put the 7 from the gas 0.56 eV (77%) too low, the 5 splittings on the surface 0.29 eV (31%) too low and the 3 recombinations 0.28 eV (22%) too high. In rev-vdW-DF2, 29 differences between them of over 0.2 eV (0.87 on average) were 58% off, and 86% had the right sign. So rev-vdW-DF2 missed our pass mark (0.2 eV and 25%, with differences under 50% off and 85% right in sign). RPBE met it. Trends between faces are barely tested. No measured case had a halogen, a precursor or a large ligand, or was on Mo or a silicide."], "members": [{"member": "Al₃Ta(110)", "rev-vdW-DF2": 1.46, "r²SCAN+rVV10": 1.57, "optB88-vdW": 1.41, "RPBE": 1.48}, {"member": "CoSi₂(111)", "rev-vdW-DF2": 1.59, "r²SCAN+rVV10": 1.63, "optB88-vdW": 1.52, "RPBE": 1.55}, {"member": "HfN(100)", "note": "On a rigid slab the saddle has no imaginary mode, so its lowest one is left out of the rates. ", "rev-vdW-DF2": 1.23, "r²SCAN+rVV10": 1.28, "optB88-vdW": 1.13, "RPBE": 1.34}, {"member": "Mo(111)", "rev-vdW-DF2": 0.9, "r²SCAN+rVV10": 0.9, "optB88-vdW": 0.94, "RPBE": 0.99}, {"member": "NbSi₂(10-12)", "note": "cyclo[CCCHCHCH]* moves an atom of the slab by 1.22 Å, so it doesn't simply lie on the face as that was cut.", "rev-vdW-DF2": 1.82, "r²SCAN+rVV10": 2.07, "optB88-vdW": 1.74, "RPBE": 1.68}, {"member": "NiSi(111)", "note": "The top moves an atom of the slab by 0.79 Å, so it doesn't simply lie on the face as that was cut.", "rev-vdW-DF2": 2.16, "r²SCAN+rVV10": 2.22, "optB88-vdW": 2.11, "RPBE": 2.29}, {"member": "Ni₂Al₃(10-11)", "rev-vdW-DF2": 2.04, "r²SCAN+rVV10": 2.16, "optB88-vdW": 1.98, "RPBE": 2.1}, {"member": "PtSi(011)", "note": "CHCHCHCC* moves an atom of the slab by 0.87 Å, so it doesn't simply lie on the face as that was cut.", "rev-vdW-DF2": 2.47, "r²SCAN+rVV10": 2.58, "optB88-vdW": 2.47, "RPBE": 2.64}, {"member": "RuAl(100)", "rev-vdW-DF2": 1.8, "r²SCAN+rVV10": 1.89, "optB88-vdW": 1.77, "RPBE": 1.8}, {"member": "β-Mo₂N(001)", "rev-vdW-DF2": 1.26, "r²SCAN+rVV10": 1.32, "optB88-vdW": 1.29, "RPBE": 1.26}, {"member": "δ-Ni₂Si(100)", "rev-vdW-DF2": 1.3, "r²SCAN+rVV10": 1.32, "optB88-vdW": 1.32, "RPBE": 1.35}, {"member": "η₂-CuAl(001)", "note": "CHCHCHCC* moves an atom of the slab by 1.3 Å, so it doesn't simply lie on the face as that was cut.", "rev-vdW-DF2": 1.81, "r²SCAN+rVV10": 1.86, "optB88-vdW": 1.78, "RPBE": 1.83}, {"member": "θ-CuAl₂(001)", "note": "cyclo[CCCHCHCH]* moves an atom of the slab by 0.79 Å, so it doesn't simply lie on the face as that was cut.", "rev-vdW-DF2": 1.67, "r²SCAN+rVV10": 1.75, "optB88-vdW": 1.6, "RPBE": 1.7}], "agreement": {"margin": 0.05, "all methods but RPBE": {"on_each_member's_sign": {"agree": 13, "disagree": 0}, "on_each_pair's_order": {"agree": 72, "disagree": 0, "too_close_to_tell": 6}}, "all methods": {"on_each_member's_sign": {"agree": 13, "disagree": 0}, "on_each_pair's_order": {"agree": 71, "disagree": 3, "too_close_to_tell": 4}}, "r²SCAN+rVV10 against rev-vdW-DF2": {"on_each_member's_sign": {"agree": 13, "disagree": 0}, "on_each_pair's_order": {"agree": 72, "disagree": 0, "too_close_to_tell": 6}, "mean_difference": 0.08, "mean_absolute_difference_as_percent_of_the_mean_size": 4.8, "mean_absolute_difference_in_changes_between_members_as_percent_of_their_mean_size": 13.0}, "optB88-vdW against rev-vdW-DF2": {"on_each_member's_sign": {"agree": 13, "disagree": 0}, "on_each_pair's_order": {"agree": 73, "disagree": 0, "too_close_to_tell": 5}, "mean_difference": -0.0346, "mean_absolute_difference_as_percent_of_the_mean_size": 2.9, "mean_absolute_difference_in_changes_between_members_as_percent_of_their_mean_size": 10.4}, "RPBE against rev-vdW-DF2": {"on_each_member's_sign": {"agree": 13, "disagree": 0}, "on_each_pair's_order": {"agree": 71, "disagree": 0, "too_close_to_tell": 7}, "mean_difference": 0.0385, "mean_absolute_difference_as_percent_of_the_mean_size": 4.0, "mean_absolute_difference_in_changes_between_members_as_percent_of_their_mean_size": 18.0}}}]}